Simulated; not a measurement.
{"formula": "YNi2Zn9", "space_group": "I4_1/amd", "property": "relaxed structure and formation energy", "method": {"name": "r²SCAN", "program": "dft", "known_error": "On alloys and other crystals with few anions or none in our tests, it missed measured formation enthalpies by 0.05 eV per atom and volumes by 1.5% on average. Its competing phases and elements may have used any of our builds. Put on one zero, their energies agreed within 0.13 meV per atom in nine of ten, but about one magnetic run in fifty ended in another state."}, "notes": ["A learned potential took the relaxation's first steps, and DFT finished it. No distortion of lower symmetry was looked for, except any that an order of spins or orbitals brings, so the crystal may be unstable against one.", "The hull is built from a list of measured and predicted phases of these elements, in the same method. Most of those were relaxed by a learned potential and then loosely by DFT, which in a few left the potential's cell as it was.", "In our tests the cohesive energies of 22 transition metals missed by 0.4 eV per atom on average, and a compound carries its elements' errors in proportion.", "The states at the Fermi level are averaged over about 0.1 eV.", "A label such as Zn1 counts that element's sites, in the structure's order.", "The formation energy is relative to hcp Y (ferromagnetic in r²SCAN, unlike the real metal; the moments lower that metal by about 40 meV per Y atom), ferromagnetic fcc Ni and hcp Zn.", "Our list of phases has no other structure of this formula, so none was compared."], "structure": {"origin_choice": 2, "cell": {"a": 10.221, "c": 6.641}, "sites": [["Y", "4a", 0, 0.75, 0.125], ["Ni", "8d", 0, 0, 0.5], ["Zn", "4b", 0, 0.25, 0.375], ["Zn", "32i", 0.1217, 0.0462, 0.1856]], "relaxed_in": "r²SCAN", "before_relaxation": {"source": "a calculated one from the Alexandria database", "space_group": "I4_1/amd", "origin_choice": 2, "cell": {"a": 10.376, "c": 6.73}, "sites": [["Y", "4a", 0, 0.75, 0.125], ["Ni", "8d", 0, 0, 0.5], ["Zn", "4b", 0, 0.25, 0.375], ["Zn", "32i", 0.1214, 0.0471, 0.1842]]}}, "values": {"formation_energy_eV_per_atom": -0.291, "energy_above_hull_meV_per_atom": 25, "cohesive_energy_eV_per_atom": 2.51, "band_gap_eV": 0.0, "states_at_fermi_level_per_eV_per_atom": 0.56, "unenhanced_sommerfeld_coefficient_mJ_per_K2_per_mol_of_atoms": 1.32, "density_g_per_cm3": 7.61, "volume_Å3_per_atom": 14.45, "magnetic_order": "none", "dimensions_of_bonding": 3, "is_polar": false, "nearest_neighbours_Å": {"Ni–Zn": 2.48, "Y–Zn": 3.18}, "neighbours": {"Y": "18 Zn (8 at 3.18, 8 at 3.30 and 2 at 3.32 Å) and 4 Ni at 3.57 Å", "Ni": "10 Zn (4 at 2.48, 4 at 2.50 and 2 at 2.69 Å) and 2 Y at 3.57 Å", "Zn1": "4 Ni at 2.69 Å, 8 Zn at 2.73 Å and 2 Y at 3.32 Å", "Zn2": "2 Ni at 2.48 and 2.50 Å, 8 Zn at 2.49 to 2.78 Å and 2 Y at 3.18 and 3.30 Å"}, "shortest_distances_of_other_pairs_Å": {"Ni–Ni": 3.98}, "lowest_mixture_of_other_formulas": [{"formula": "Y2Ni3Zn14", "space_group": "R-3m", "share_of_atoms": 0.792, "formation_energy_eV_per_atom": -0.35, "structure_is_from": "our own calculations"}, {"formula": "Ni16Zn53", "space_group": "Cmce", "share_of_atoms": 0.123, "formation_energy_eV_per_atom": -0.201, "structure_is_from": "the Materials Project"}, {"formula": "Ni2Zn11", "space_group": "I-43m", "share_of_atoms": 0.085, "formation_energy_eV_per_atom": -0.168, "structure_is_from": "the Materials Project"}], "energy_above_that_mixture_meV_per_atom": 25}, "notes_on_the_results": {"notes": ["The relaxed crystal is itself among the listed phases, one from Alexandria.", "No lower state came from starting with parallel or opposed spins."]}, "run_times": {"relaxation_and_ground_state": ["The learned potential PET-OMat, first guess at the structure, which DFT may not use (24 atoms): 9 s on 4 vCPUs (Intel Xeon).", "r²SCAN single point, 2 runs (24 atoms): 18 s (96 k-points, light settings) and 28 s (32 k-points, spin-polarised) on 4 vCPUs.", "r²SCAN single point, 10 runs: from 8 s (24 atoms, 6×6×6 k-mesh, light settings) to 4.1 min (48 atoms, 108 k-points, spin-polarised, light settings) on 16 vCPUs, summing to 7.0 min.", "r²SCAN relaxation (24 atoms, 108 k-points, 6 steps): 10 s on 16 vCPUs (AMD EPYC).", "r²SCAN single point with band energies (24 atoms, 160 k-points, bands at 81 k-points): 23 s on 16 vCPUs (AMD EPYC).", "Together these used 2.1 vCPU-hours."]}}